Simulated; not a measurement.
{"formula": "Ba2LaReO6", "space_group": "Fm-3m", "property": "band gap", "method": {"name": "HSE06, without phonons or spin–orbit coupling", "program": "dft", "known_error": "In our one test on a magnet of a 4d or 5d metal HSE06's gap was about 2 eV wider than the measured one, and in 44 magnetic insulators of 3d metals it missed by 0.7 eV on average."}, "notes": ["The least direct gap is taken within one spin.", "HSE06's band edges were sought on its k-mesh, at points where the ground state's bands lie at or near their edges, and where its own levels pointed to a narrower gap. So a place that symmetry doesn't fix is usually taken from those bands, and is only rough.", "HSE06 with spin–orbit coupling isn't set up here for magnets.", "Spin–orbit coupling, which is left out, may change this gap.", "Coordinates of k are in the reciprocal axes of the conventional cell.", "The remaining notes are on the crystal's structure and ground state.", "A real form can lie above another if it is made at high pressure or temperature. DFT can also misrank two forms, as r²SCAN puts rutile above anatase, and hcp Co above bcc.", "Without a U, r²SCAN can turn an insulating oxide or halide with moments into a metal.", "The magnetic orders were compared without spin–orbit coupling, which is strong on Re, and can change which is lowest.", "r²SCAN can give a metal moments that are too large, or that the real one lacks, and can choose the wrong order."], "caution": "Some of these results are doubtful; see the notes after them.", "values": {"band_gap_eV": 0.44, "gap_type": "indirect", "valence_top_at": "X", "conduction_bottom_at": "Γ", "least_direct_gap_eV": 1.31, "least_direct_gap_at": "near k = (0.8, 0, 0)", "band_gap_with_spin_orbit_eV": null}, "structure": {"cell": {"a": 8.617}, "sites": [["Ba", "8c", 0.25, 0.25, 0.25], ["La", "4a", 0, 0, 0], ["Re", "4b", 0.5, 0.5, 0.5], ["O", "24e", 0.2727, 0, 0]], "relaxed_in": "r²SCAN", "starting_structure": "a calculated one from the Materials Project"}, "ground_state": {"method": "r²SCAN", "program": "dft", "energy_above_hull_meV_per_atom": 41, "band_gap_eV": 0.0, "band_gap_with_spin_orbit_eV": 0.0, "magnetic_order": "ferromagnetic", "kind_of_order_is_decided_in_this_method": false}, "notes_on_the_results": {"notes": ["Both edges belong to the majority spin.", "HSE06's state is the lower of two that were found with the d or f orbitals filled differently, by 24 meV per atom.", "HSE06 can hold up moments and open a false gap in a compound of a 4d or 5d metal that is really a metal, as many ruthenates and molybdates are.", "The remaining notes are on the crystal's structure and ground state.", "Another structure of this formula, one built by analogy with a form of Ba₂ErReO₆, in space group C2/m, lies 11 meV per atom below the crystal.", "The magnetic order is undecided, since the lowest states are too close to rank with confidence.", "The Re ions lie on a symmetry axis and, by a rough count from the net moment, may have their d level partly filled. Uniform strains that split it led to no clearly lower state, but no run started from a Jahn–Teller distortion that alternates from ion to ion. So r²SCAN could have missed a gap that needs such a distortion, or an order of the orbitals or charges."]}, "run_times": {"this_property": ["HSE06 single point with band energies, 2 runs (10 atoms, 5×5×5 k-mesh, bands at 5 k-points, spin-polarised): 2.6 to 3.9 min each on 16 vCPUs (AMD EPYC).", "PBEsol+U single point, 2 runs (10 atoms, 16 k-points, spin-polarised): 5 to 7 s each on 4 vCPUs (AMD EPYC).", "PBEsol+U search for the lowest filling of the orbitals (10 atoms, 16 k-points, spin-polarised, light settings): 42 s on 4 vCPUs (AMD EPYC).", "PBEsol+U single point, 2 runs (10 atoms, 16 k-points, spin-polarised): 8 s each on 4 vCPUs (AMD EPYC).", "Together these used 1.8 vCPU-hours."]}}